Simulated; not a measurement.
{"formula": "K3Cr2VTe6", "space_group": "C2/m", "property": "orbital make-up of the electronic states", "method": {"name": "r²SCAN+rVV10, with Löwdin's projections of the states", "program": "our DFT code", "known_error": "In our tests on 61 crystals, our DFT code and VASP agreed within 0.05 eV on a centre and 1 point on a share nine times in ten, but another choice of orbitals often changes a share by 10 to 60% of itself, and typically moves a centre by 0.1 eV, or by 0.3 for an early metal's d and 0.7 for a metal's p."}, "notes": ["Our DFT code projects the states on free atoms' orbitals, made orthogonal by Löwdin's method, and our own script averages over energy, so counts and shares are approximate.", "A shell's centre is the mean energy of the middle 80% of its filled states, over all its element's atoms, and its marks are the means around their 10% and 90% points. Its count includes its share of the bonds, so a formally empty shell has one too.", "Energies are from the Fermi level, and states are counted down to −17 eV. A shell may have gaps between its marks, so its centre is a mean and needn't be a level. Weight in a distant band can pull a mark far out, and the centre too.", "Densities of states are of both spins, and are converged to about 5%, except beside narrow peaks and in dips. Those at the Fermi level are averaged over about 0.1 eV, so beside a steep edge they take in its tail.", "The empty d shell of K isn't projected on, though those of Ca, Sr and Ba are. So the other atoms' figures take in part of that weight, and can read up to about a fifth higher than they would beside one of those three.", "The rest of the states lies in shells that aren't named, such as most elements' outer s, or in no orbital, as between the atoms. Most metals' empty p shells aren't projected on, so their neighbours' counts and shares take in part of that weight.", "These states are calculated without spin–orbit coupling, which would split Te 5p.", "The remaining notes are on the crystal's structure and ground state.", "r²SCAN+rVV10 can give a metal moments that are too large, or that the real one lacks, and can choose the wrong order."], "caution": "The crystal's structure or ground state is in some doubt; see the notes after the results.", "structure": {"cell": {"a": 7.17, "b": 12.241, "c": 8.294, "beta": 106.33}, "sites": [["K", "2a", 0, 0, 0], ["K", "4g", 0, 0.3346, 0], ["Cr", "4h", 0, 0.1667, 0.5], ["V", "2d", 0, 0.5, 0.5], ["Te", "4i", 0.2246, 0, 0.6849], ["Te", "8j", 0.2309, 0.3327, 0.6853]], "relaxed_in": "r²SCAN+rVV10", "starting_structure": "a calculated one from the Alexandria database"}, "values": {"filled_shells": {"K 3p": {"electrons_per_atom": 6.0, "centre_eV": -14.64, "lower_mark_eV": -14.8, "upper_mark_eV": -14.6}, "Cr 3d": {"electrons_per_atom": 4.8, "centre_eV": -2.16, "lower_mark_eV": -3.8, "upper_mark_eV": -1.3}, "V 3d": {"electrons_per_atom": 3.7, "centre_eV": -1.44, "lower_mark_eV": -3.4, "upper_mark_eV": -0.4}, "Te 5s": {"electrons_per_atom": 1.8, "centre_eV": -10.89, "lower_mark_eV": -11.7, "upper_mark_eV": -9.6}, "Te 5p": {"electrons_per_atom": 4.8, "centre_eV": -2.49, "lower_mark_eV": -4.1, "upper_mark_eV": -0.9}}, "states_at_the_fermi_level_per_eV_per_atom": 0.22, "mean_states_per_eV_per_atom_in_ranges_from_the_fermi_level": {"−1.5 to 0 eV": 0.59, "−0.3 to 0 eV": 0.18, "0 to 0.3 eV": 0.27, "0 to 1.5 eV": 0.27}, "shares_at_the_fermi_level_percent": {"V 3d": 56, "Te 5p": 34, "Cr 3d": 5, "Te 5s": 1, "the rest": 4}, "states_at_the_fermi_level_per_eV_per_atom_of_its_element": {"Cr 3d": 0.069, "V 3d": 1.46, "Te 5s": 0.003, "Te 5p": 0.15}}, "ground_state": {"method": "r²SCAN+rVV10", "program": "our DFT code", "energy_above_hull_meV_per_atom": 4, "magnetic_order": "ferromagnetic", "kind_of_order_is_decided_in_this_method": false}, "notes_on_the_results": {"notes": ["Within 1.5 eV of the Fermi level the density of states, per eV and atom and averaged over about 0.1 eV, is highest (1.20) at the lower end of that range. Unaveraged, it is under 0.002, as in a gap or a very light band, from about +0.27 to +0.77 eV.", "The remaining notes are on the crystal's structure and ground state.", "The magnetic order is undecided, since the lowest states are too close to rank with confidence.", "The ground state's Fermi level lies about 0.3 eV below a gap of about 0.5 eV, with 1 hole between them for every 12 atoms.", "Spin–orbit coupling takes the ground state's density of states at the Fermi level from 0.22 to 0.30 per eV per atom."]}, "run_times": {"this_property": ["Our DFT code, r²SCAN+rVV10 single point with density of states (12 atoms, 180 k-points, 1,089-point k-mesh for the density of states, spin-polarised): 5.0 min on 16 vCPUs (Intel Xeon)."]}}